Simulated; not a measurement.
{"formula": "Rb3VS4", "space_group": "Pnma", "property": "effective masses", "method": {"name": "r²SCAN+rVV10 without spin–orbit coupling or phonons, as the bare bands' conductivity masses, averaged over each edge's carriers at 300 K", "program": "The DFT code and BoltzTraP2 26.3.1"}, "notes": ["A carrier's mass is the harmonic mean over directions.", "The distance to the next band is the least at one k-point, among the states within 0.1 eV of the edge.", "The remaining notes are on the crystal's structure and ground state.", "The gap in r²SCAN+rVV10 is typically 20 to 30% too narrow, by our tests."], "caution": "Some of these results are doubtful; see the notes after them.", "values": {"electron_mass_mₑ": 3.0, "electron_masses_by_direction_mₑ": {"along a": 2.1, "along c": 3.7, "along b": 4.0}, "electron_density_of_states_mass_mₑ": 2.9, "effective_density_of_conduction_states_at_300_K_per_cm3": 1.2e+20, "conduction_bottom_at": "Γ", "distance_to_the_next_conduction_band_eV": 0.02, "hole_mass_mₑ": 4.0, "hole_masses_by_direction_mₑ": {"along a": 3.1, "along b": 3.2, "along c": 7.9}, "hole_density_of_states_mass_mₑ": 3.6, "effective_density_of_valence_states_at_300_K_per_cm3": 1.7e+20, "valence_top_at": "Γ", "distance_to_the_next_valence_band_eV": 0.0}, "structure": {"cell": {"a": 9.376, "b": 10.86, "c": 9.349}, "sites": [["Rb", "4c", 0.1463, 0.25, 0.0904], ["Rb", "8d", 0.0462, 0.5412, 0.2922], ["V", "4c", 0.2194, 0.25, 0.518], ["S", "4c", 0.0065, 0.25, 0.4298], ["S", "4c", 0.2056, 0.25, 0.7469], ["S", "8d", 0.1707, 0.5865, 0.9512]], "relaxed_in": "r²SCAN+rVV10", "starting_structure": "a measured one from the Crystallography Open Database"}, "ground_state": {"method": "r²SCAN+rVV10", "program": "dft", "energy_above_hull_meV_per_atom": 0, "magnetic_order": "none"}, "notes_on_the_results": {"on_the_method": {"known_error": "We have no test on bands as narrow as its electrons' and holes', whose masses depend strongly on the functional, and whose real carriers often hop as small polarons."}}, "run_times": {"this_property": ["r²SCAN+rVV10 single point with band energies, 6 runs (32 atoms, 3×3×3 k-mesh): from 16 s (bands at 8 k-points) to 1.9 min (bands at 320 k-points) on 16 vCPUs (AMD EPYC), summing to 6.5 min.", "BoltzTraP2, band interpolation and Boltzmann transport (32 atoms, 20 bands, 249 irreducible k-points): 8 s on 4 vCPUs (Intel Xeon).", "Together these used 1.7 vCPU-hours."]}}